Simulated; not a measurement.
{"formula": "KCdSb", "space_group": "P4/nmm", "property": "point defect", "of": {"defect": "Cd on K's site"}, "method": {"name": "r²SCAN+rVV10 supercell at one k-point, searched from several starting structures in PBEsol, corrected for its size, and set against HSE06's band edges", "program": "VASP 6.6.1, with our DFT code for the band edges and the permittivity, and pydefect 0.10.1 for the correction", "known_error": "This sort of defect wasn't checked systematically, but donors' levels deeper than 0.1 eV were 0.4 eV from measured ones on average, and anion vacancies' 0.6 eV; formation energies were 0.5 eV off for Schottky and Frenkel pairs, nearly all in halides, and a like calculation of neutral oxygen vacancies was 0.8 eV off; those tests had no host whose gap r²SCAN closes."}, "notes": ["Charges from +1 to −1 were calculated, in a supercell of 48 atoms whose images lie 12.6 Å apart. There, at one mean-value k-point, away from Γ, VASP relaxed twelve defect structures with PBEsol, and then, with r²SCAN+rVV10, the best at each charge that the defect held. A relaxation stops, often at its first step in the second functional, once it is predicted to gain under 4 meV more in the first or 8 meV in the second, and that gain is counted. One that runs out of steps may have up to 50 meV left. The size correction (after Kumagai and Oba) uses a static permittivity of 9.7 to 19.0 by axis, from our DFT code's perturbation theory with r²SCAN. That functional gives this crystal a direct gap of only 0.08 eV, so the permittivity is a rough one, from a coarse k-mesh that avoids the points of high symmetry.", "The remaining notes are on the crystal's structure and ground state.", "A real form can lie above another if it is made at high pressure or temperature. DFT can also misrank two forms, as r²SCAN puts rutile above anatase, and hcp Co above bcc."], "caution": "Some of these results are doubtful; see the notes after them.", "structure": {"origin_choice": 2, "cell": {"a": 4.786, "c": 8.218}, "sites": [["K", "2c", 0.25, 0.25, 0.3431], ["Cd", "2a", 0.75, 0.25, 0], ["Sb", "2c", 0.25, 0.25, 0.7877]], "relaxed_in": "r²SCAN+rVV10", "starting_structure": "a calculated one from the Materials Project"}, "values": {"host_band_gap_eV": 0.37, "stable_charges": [1, 0, -1], "transition_levels": [{"charges": "+1/0", "above_valence_band_eV": 0.27, "below_conduction_band_eV": 0.1}, {"charges": "0/-1", "above_valence_band_eV": 0.36, "below_conduction_band_eV": 0.02}], "formation_energy_with_fermi_level_at_valence_band_top_eV": {"+1": 0.62, "0": 0.9, "-1": 1.25}, "formation_energy_with_fermi_level_in_mid_gap_eV": 0.81, "growth_for_these_energies": {"favours_the_defect": "most", "chemical_potentials_from_elements_at_0_K_eV": {"Cd": 0.0, "K": -1.34}, "in_equilibrium_with": ["elemental Cd", "solid KCd₄Sb₃ (structure by analogy)"]}, "opposite_growth": {"chemical_potentials_from_elements_at_0_K_eV": {"Cd": -0.41, "K": -0.63}, "in_equilibrium_with": ["solid KSb from the Materials Project", "solid K₁₁Cd₂Sb₅ from the Materials Project"], "adds_to_formation_energy_eV": 1.12}, "unpaired_electrons": {"+1": 0, "0": 1, "-1": 0}}, "ground_state": {"method": "r²SCAN+rVV10", "program": "our DFT code", "energy_above_hull_meV_per_atom": 6, "magnetic_order": "none"}, "notes_on_the_results": {"notes": ["Aligned by the mean electrostatic potential, HSE06's valence-band top lies 0.12 eV below r²SCAN+rVV10's, and its conduction-band bottom 0.22 eV above r²SCAN+rVV10's, whose gap is 0.04 eV with the supercell's settings. Since its bands meet or nearly do, r²SCAN+rVV10's edges needn't be the same states as HSE06's, so whatever rests on them is rough. Spin–orbit coupling is left out, and may narrow that gap by up to a few tenths of an eV. Unless it is said below, a deep level stays put while those edges move, so its depth changes by that edge's shift.", "At a charge of +1, it has 3 Sb at 3.02 to 3.18 Å, 1 Cd at 3.63 Å and 2 K at 3.68 Å, where K had 5 Sb at 3.55 to 3.65 Å, 4 Cd at 3.70 Å and 4 K at 4.26 Å (of which 2 K are now 4.50 Å away, 3 Cd are now 4.03 to 4.43 Å away and 2 Sb are now 4.18 Å away), and lies 0.9 Å off the site. At a charge of 0, with one unpaired electron and 32% of the atoms' spin on one Cd, it has 5 Sb at 3.44 to 3.63 Å, 4 Cd at 3.69 Å and 4 K at 4.15 to 4.18 Å, where K had 5 Sb at 3.55 to 3.65 Å, 4 Cd at 3.70 Å and 4 K at 4.26 Å. At a charge of −1, it has 5 Sb at 3.56 to 3.68 Å, 4 Cd at 3.74 Å and 4 K at 4.00 to 4.05 Å, where K had 5 Sb at 3.55 to 3.65 Å, 4 Cd at 3.70 Å and 4 K at 4.26 Å.", "The level (0/−1) lies inside r²SCAN's own conduction band, and would leave the gap if it moved with that edge to HSE06's. The level (0/−1) lies so near the conduction-band bottom that the charge −1 may not be stable. The charge 0 is stable by only 0.04 eV, which is within this method's error, so it may not be stable at all. Only the nearest neighbours are listed, so longer bonds may be left out.", "The remaining notes are on the crystal's structure and ground state.", "The crystal lies 6 meV per atom above another structure of this formula, one built by analogy with a form of NaCdSb, in space group Pnma.", "In r²SCAN+rVV10, a gap as narrow as this crystal's is often half the real one, or less."]}, "run_times": {"this_property": ["Our DFT code, r²SCAN single point, 2 runs (6 atoms): 9 s (75 k-points) and 17 s (486 k-points) on 4 vCPUs.", "Our DFT code, r²SCAN single point with band energies, 4 runs (6 atoms, 256 k-points): from 11 s (bands at 4 k-points) to 20 s (bands at 126 k-points) on 4 vCPUs (AMD EPYC), summing to 58 s.", "Our DFT code, HSE06 single point with band energies, 6 runs (6 atoms, 72 k-points): from 50 s (bands at 3 k-points) to 77 s (bands at 6 k-points) on 16 vCPUs (AMD EPYC), summing to 6.1 min.", "Our DFT code, r²SCAN single point with band energies (6 atoms, 108 k-points, bands at 4 k-points): 6 s on 4 vCPUs (AMD EPYC).", "Our DFT code, r²SCAN DFPT permittivity and Born charges with their ground state (6 atoms, 75 k-points): 4.0 min on 4 vCPUs (AMD EPYC).", "Our DFT code, r²SCAN DFPT Γ-point phonons with their ground state (6 atoms, 75 k-points): 8.1 min on 4 vCPUs (AMD EPYC).", "pydefect, finite-size charge corrections, 10 runs: 2 s each on 4 vCPUs (AMD EPYC), summing to 20 s.", "Its runs, timed or not, include those on the perfect crystal, and any on an element, but not those behind its hull of competing phases."]}}